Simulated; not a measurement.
{"formula": "K2LiPa3S8", "space_group": "Cm", "property": "relaxed structure and formation energy", "method": {"name": "r²SCAN+rVV10", "program": "dft", "known_error": "On compounds of Pa to Cm in our tests, with or without rVV10, it missed over 50 measured formation enthalpies by 0.07 to 0.08 eV per atom and 147 volumes by 2.2% on average. Its competing phases and elements may have used any of our builds. Put on one zero, their energies agreed within 0.13 meV per atom in nine of ten, but about one magnetic run in fifty ended in another state."}, "notes": ["The values with spin–orbit coupling rest on a further run, with no atom moved and the spins started along c. All the others leave it out. With Pa to Cm we haven't tested the coupling's effect on the formation energy against measurement, and it can differ much between functionals and between programs.", "The hull is built from a list of measured and predicted phases of these elements, in the same method. Most of those were relaxed by a learned potential and then loosely by DFT, which in a few left the potential's cell as it was.", "In our tests the cohesive energies of Th to Cm missed by up to 1 eV per atom.", "The states at the Fermi level are averaged over about 0.1 eV.", "A label such as K1 counts that element's sites, in the structure's order.", "The formation energy is relative to bcc K, bcc Li, tetragonal Pa and orthorhombic S₈.", "Our list of phases has no other structure of this formula, so none was compared.", "Few compounds of Pa have been made, so a missing competing phase is likelier than usual.", "A partly filled 5f shell has several states in r²SCAN, and a calculation can end in one that is up to 0.1 eV per atom above the lowest, with another gap and another ranking of the magnetic orders. An order of the 5f electrons can distort a crystal far more here than it really does: in our tests it strained a cubic one by 3.5%.", "The moments on protactinium are the spins alone, without the orbital moment, which opposes the spin and is usually as large or larger. The real moments on protactinium, and their order, may be quite different, or they may vanish.", "Protactinium has no stable isotope, so this crystal is radioactive.", "r²SCAN+rVV10 can give a metal moments that are too large, or that the real one lacks, and can choose the wrong order."], "caution": "Some of these results are doubtful; see the notes after them.", "structure": {"cell": {"a": 13.994, "b": 7.916, "c": 7.774, "beta": 107.17}, "sites": [["K", "2a", 0, 0, 0], ["K", "2a", 0.3397, 0, 0.0054], ["Li", "2a", 0.4319, 0, 0.522], ["Pa", "2a", 0.9165, 0, 0.4836], ["Pa", "4b", 0.1698, 0.2523, 0.4942], ["S", "2a", 0.1158, 0, 0.6917], ["S", "2a", 0.2118, 0, 0.2987], ["S", "2a", 0.6269, 0, 0.6865], ["S", "2a", 0.7197, 0, 0.2926], ["S", "4b", 0.3641, 0.2551, 0.6834], ["S", "4b", 0.4761, 0.2512, 0.3019]], "relaxed_in": "r²SCAN+rVV10", "before_relaxation": {"source": "a calculated one from the Alexandria database", "space_group": "R3m", "cell": {"a": 8.09, "c": 23.437}, "sites": [["K", "3a", 0, 0, 0], ["K", "3a", 0, 0, 0.3583], ["Li", "3a", 0, 0, 0.5213], ["Pa", "9b", 0.1656, 0.8344, 0.8331], ["S", "3a", 0, 0, 0.227], ["S", "3a", 0, 0, 0.7719], ["S", "9b", 0.1571, 0.8429, 0.1058], ["S", "9b", 0.1752, 0.8248, 0.5611]]}}, "values": {"formation_energy_eV_per_atom": -1.753, "energy_above_hull_meV_per_atom": 86, "cohesive_energy_eV_per_atom": 5.23, "band_gap_eV": 0.0, "states_at_fermi_level_per_eV_per_atom": 0.26, "unenhanced_sommerfeld_coefficient_mJ_per_K2_per_mol_of_atoms": 0.6, "density_g_per_cm3": 4.18, "volume_Å3_per_atom": 29.39, "magnetic_order": "ferromagnetic", "kind_of_order_is_decided_in_this_method": false, "net_moment_μB_per_formula_unit": 2.0, "formation_energy_with_spin_orbit_eV_per_atom": -1.765, "band_gap_with_spin_orbit_eV": 0.0, "states_at_fermi_level_with_spin_orbit_per_eV_per_atom": 0.35, "dimensions_of_bonding": 3, "is_polar": true, "nearest_neighbours_Å": {"Pa–S": 2.64, "Li–S": 2.65, "K–S": 3.16}, "neighbours": {"K1": "6 S (2 at 3.16, 1 at 3.18 and 3 at 3.27 Å) [KS₆ trigonal prism]", "K2": "6 S at 3.21 to 3.35 Å [KS₆ trigonal prism]", "Li": "6 S at 2.65 to 3.06 Å [LiS₆ octahedron, uneven bonds, angles 80 to 103°]", "Pa1": "6 S (2 at 2.70, 3 at 2.72 and 1 at 2.78 Å) [PaS₆ octahedron, angles 84 to 98°]", "Pa2": "6 S at 2.64 to 2.76 Å [PaS₆ octahedron, angles 85 to 96°]", "S1": "3 Pa (2 at 2.76 and 1 at 2.78 Å) and 2 K at 3.27 and 3.35 Å", "S2 and S6": "2 Pa at 2.68 to 2.70 Å, 1 Li at 2.81 to 3.06 Å and 2 K at 3.16 to 3.29 Å", "S3": "2 Pa at 2.64 Å and 1 Li at 2.65 Å", "S4": "3 Pa (1 at 2.72 and 2 at 2.73 Å)", "S5": "2 Pa at 2.68 and 2.72 Å, 1 Li at 2.69 Å and 2 K at 3.27 and 3.31 Å"}, "shortest_distances_of_other_pairs_Å": {"K–Pa": 3.84, "K–Li": 3.84, "Pa–Pa": 3.92, "Li–Pa": 3.92}, "lowest_mixture_of_other_formulas": [{"formula": "KPa2S5", "space_group": "P2_1/c", "share_of_atoms": 0.571, "formation_energy_eV_per_atom": -1.89, "structure_is_by_analogy": true}, {"formula": "KLiPa2S5", "space_group": "I4/mcm", "share_of_atoms": 0.214, "formation_energy_eV_per_atom": -1.838, "structure_is_from": "Alexandria"}, {"formula": "K2PaS3", "space_group": "C2/m", "share_of_atoms": 0.143, "formation_energy_eV_per_atom": -1.804, "structure_is_from": "Alexandria"}, {"formula": "Li2S", "space_group": "Fm-3m", "share_of_atoms": 0.071, "formation_energy_eV_per_atom": -1.511, "structure_is_from": "the Materials Project"}], "energy_above_that_mixture_meV_per_atom": 86}, "notes_on_the_results": {"notes": ["DFT reaches this structure both by itself and after a learned potential has taken the relaxation's first steps. No distortion of lower symmetry was looked for, except any that an order of spins or orbitals brings, so the crystal may be unstable against one.", "The crystal's relaxation began in space group R3m with 14 atoms in the primitive cell, and didn't keep that symmetry.", "Through its 6 S, Li shares edges with 6 Pa. Through its 6 S, each Pa shares edges with 2 Li and 4 Pa. That count leaves out K.", "The magnetic order is undecided, since an order that lay near or below parallel spins in rougher runs has no final run on this structure.", "Any gap is under 0.05 eV. Its Fermi level lies about 0.3 eV above a gap of about 1.8 eV, with 2 electrons between them for every 14 atoms. r²SCAN puts the filled 5f levels of protactinium too high and the empty ones too low, which can close a gap, and then makes its magnetic order unreliable."]}, "run_times": {"relaxation_and_ground_state": ["The learned potential PET-MAD, first guess at the structure, which DFT may not use (14 atoms): 9 s on 4 vCPUs (Intel Xeon).", "r²SCAN+rVV10 single point, 2 runs (14 atoms): 31 s (108 k-points, light settings) and 37 s (25 k-points, spin-polarised) on 4 vCPUs (Intel Xeon).", "r²SCAN+rVV10 single point, 26 runs (spin-polarised): from 8 s (14 atoms, 98 k-points, light settings) to 10 min (28 atoms, 120 k-points) on 16 vCPUs, summing to 39 min.", "r²SCAN+rVV10 relaxation, 11 runs (spin-polarised): from 32 s (14 atoms, 108 k-points, 6 steps) to 4.4 min (28 atoms, 64 k-points, 8 steps) on 16 vCPUs, summing to 25 min.", "r²SCAN+rVV10 single point (14 atoms, 25 k-points, spin-polarised): 3.7 min on 4 vCPUs (Intel Xeon).", "r²SCAN+rVV10 relaxation (14 atoms, 50 k-points, spin-polarised, 4 steps): 2.4 min on 16 vCPUs (Intel Xeon).", "r²SCAN+rVV10 single point with band energies, 2 runs (14 atoms, 240 k-points, spin-polarised): 2.6 min (bands at 37 k-points) and 3.2 min (bands at 318 k-points) on 16 vCPUs (Intel Xeon).", "r²SCAN+rVV10 single point with density of states (14 atoms, 48 k-points, 384-point k-mesh for the density of states, spin-polarised): 6.8 min on 16 vCPUs (Intel Xeon).", "r²SCAN+rVV10+SOC single point with density of states (14 atoms, 48 k-points, 384-point k-mesh for the density of states): 87 min on 16 vCPUs (Intel Xeon).", "Together these used 45 vCPU-hours."]}}